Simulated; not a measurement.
{"material": "amorphous SiO₂/largely crystalline HfO₂ with an oxide layer of 75% Nd and 25% In", "family": "dipole layers between amorphous silica and largely crystalline hafnia", "design": {"dopant": "In", "codopant": "Nd", "share": 75}, "added_cations_1e14_per_cm2": {"In": 1.81, "Nd": 5.44}, "method": "Learned potentials made this structure. NEP89 quenched the two films, and PET-MAD relaxed them, and then, with every mass set to 25 u, melted the middle of the stack at 5000 K, held it at 3200 K for 4.5 ps, cooled it to 1400 K in 9 ps and then to 100 K, and relaxed it. r²SCAN in our DFT code at 500 eV (PAW, Γ point, dipole correction) then relaxed it for up to 12 steps, towards 0.12 eV/Å. Atoms tagged 0 stayed where the potentials put them, and those tagged 2 moved as one body. The undoped stacks' and crystalline oxides' values were calculated beforehand in our DFT code, with the same PAW files. A threshold shift is the vacuum step of a blank, which is the same stack with a layer of HfO₂, less this stack's. The learned potential is poor for open 4f shells, so it melted La in place of Nd, and only the DFT relaxation tells the two apart. There Nd is trivalent, with its 4f electrons held in the core, so their levels are left out of the gap.", "check_against_measurements": "This method missed its check: for six elements, differences between mean shifts were 0.32 V off, where 0.25 was allowed and predicting no change gives 0.44. That supports a large change's direction, and not its size. The other quantities are unchecked. No measured shift was compared for In. No measured shift was compared for Nd.", "limits": "There is no silicon channel, gate metal or fixed charge, and the layer was put at the interface by hand. The potentials have no explicit long-range electrostatics. PET-MAD's energies favour large dipoles more than r²SCAN's do, so it probably exaggerates differences between layers. The slab's free faces can set its gap. The melt's height is fixed by an assumed volume for each oxide, which the added thickness mostly repeats.", "note": "This is one small glass. Its step scatters from glass to glass by 0.6 to 1.2 V, depending on the layer, so only the mean of many is a prediction. A state's shares are as our DFT code divides it among the atoms, and another division would give other shares.", "caution": "Some of these results are doubtful; see the notes after them.", "zero_of_the_shifts": "The blank only adds HfO₂ to HfO₂, which should shift nothing, yet its vacuum step lies 0.26 ± 0.05 V from that of the stack with no layer, for an unknown cause. So the zero of these shifts is unsure by about that much, and those from the blank were mostly more negative than the measured ones.", "threshold_shift_of_all_cells_V": {"mean": -0.506, "standard_error": 0.07, "cells": 128, "mean_from_the_stack_with_no_layer": -0.242}, "r2SCAN": {"vacuum_step_hafnia_less_silica_eV": -2.253, "slab_gap_eV": 1.826, "highest_filled_state_shares": {"O": 0.95, "Si": 0.04, "Hf": 0.0, "Nd": 0.01, "In": 0.0}, "lowest_empty_state_shares": {"O": 0.5, "Si": 0.0, "Hf": 0.1, "Nd": 0.01, "In": 0.39}, "threshold_shift_V": 0.392, "largest_force_left_eV_per_angstrom": 0.61, "dopants": {"In": {"effective_coordination_number": 4.44, "oxygen_bond_angstrom": 2.124, "share_of_its_oxygens_on_Si": 0.0, "share_of_its_oxygens_on_Hf": 1.0}, "Nd": {"effective_coordination_number": 5.38, "oxygen_bond_angstrom": 2.382, "share_of_its_oxygens_on_Si": 0.48, "share_of_its_oxygens_on_Hf": 0.59}}, "Si_O_Si_bridges": 43, "oxygens_on_one_Si": 11, "O_O_bonds": 0}, "structure_from_the_learned_potentials": {"cell_angstrom": [10.5, 10.5, 29.0], "elements": "O O O O Si O Si O O O O O Si O O Si Si Si O Si Si O O O Si O Si O O Si O O O Si O O O O O Si Si O O Si O O O O O Si Si O O O O O O Si Si O Si O O O Si Si O O Si O O Si O Hf Hf O O O O O O O O O O O O Hf O O Hf Hf O O O Hf Hf O O Hf O Hf Hf O Hf Hf Hf Hf O O Hf O Hf O O O O O O O O O O Hf O O O O Hf Hf Hf Hf O O O O Hf O Hf O O Hf O O O O Nd O Nd Nd In O O O O Nd O O Nd O O In O Nd", "tags": "01001111001000010100011011110001001000001110110010001011111100011010110121211222221112211222122211121112112111222212111121112122211212222221211111111111111111111111", "positions_angstrom": [[7.958, 3.794, 7.497], [6.032, 8.621, 9.965], [5.118, 6.359, 5.197], [9.864, 5.05, 5.946], [2.872, 9.783, 9.406], [0.886, 3.308, 9.828], [3.459, 4.87, 10.283], [4.993, 0.867, 13.463], [9.252, 0.925, 7.648], [0.346, 1.408, 5.515], [4.946, 5.08, 10.843], [6.62, 9.999, 7.51], [1.799, 3.466, 8.459], [5.679, 4.941, 7.285], [5.818, 0.955, 5.338], [1.803, 7.34, 10.786], [1.825, 1.175, 6.192], [4.434, 9.886, 13.827], [1.164, 7.209, 6.403], [4.845, 2.131, 5.888], [5.746, 4.946, 5.653], [6.374, 3.547, 9.569], [9.548, 2.69, 15.723], [1.703, 10.051, 6.198], [1.078, 3.61, 11.429], [4.662, 8.987, 12.473], [7.83, 6.434, 11.643], [7.38, 4.845, 11.79], [5.318, 7.782, 7.526], [0.31, 5.913, 6.977], [3.46, 8.271, 5.852], [2.597, 4.243, 11.569], [8.858, 8.914, 8.677], [5.643, 9.071, 8.46], [6.867, 2.601, 14.316], [2.117, 8.838, 8.277], [7.311, 4.863, 5.188], [4.976, 3.59, 5.136], [1.847, 2.175, 7.48], [2.095, 8.552, 6.678], [9.449, 7.504, 9.262], [10.372, 0.041, 9.931], [5.131, 3.372, 12.458], [9.296, 1.217, 6.018], [9.019, 6.835, 12.629], [3.287, 3.867, 9.023], [4.357, 10.012, 8.777], [9.771, 6.56, 8.003], [6.563, 7.345, 12.095], [6.4, 3.652, 7.969], [5.002, 7.804, 5.926], [8.697, 2.614, 5.442], [0.296, 7.585, 10.203], [8.28, 0.032, 5.469], [7.851, 0.625, 9.792], [6.914, 10.068, 11.964], [2.682, 6.258, 9.96], [9.117, 0.009, 8.97], [5.367, 2.396, 13.752], [8.287, 6.764, 10.123], [6.719, 10.214, 5.873], [3.318, 1.574, 5.615], [5.481, 2.404, 7.398], [0.901, 2.337, 12.39], [7.734, 0.843, 11.379], [8.514, 4.124, 6.0], [2.426, 0.646, 10.073], [6.064, 8.851, 5.249], [6.174, 3.836, 11.174], [5.38, 9.273, 15.049], [1.253, 4.799, 7.71], [6.019, 8.778, 11.584], [6.446, 2.467, 22.04], [0.417, 9.497, 19.198], [7.911, 2.465, 23.433], [8.792, 9.775, 16.026], [7.199, 1.224, 16.783], [1.193, 5.968, 22.043], [1.194, 9.472, 22.04], [1.196, 2.471, 22.05], [9.169, 9.481, 21.842], [3.957, 7.721, 23.799], [7.856, 4.815, 19.526], [7.292, 7.749, 16.276], [2.904, 9.999, 14.335], [6.763, 4.213, 23.862], [3.92, 9.482, 21.843], [0.022, 4.422, 16.198], [0.326, 7.815, 14.848], [3.956, 4.219, 23.81], [5.333, 7.716, 22.333], [7.916, 5.964, 23.432], [2.341, 9.19, 19.163], [1.518, 7.72, 23.852], [9.172, 2.468, 21.85], [5.327, 0.718, 22.332], [6.773, 9.811, 16.416], [0.656, 0.776, 17.675], [0.234, 8.451, 17.453], [0.077, 0.72, 22.335], [5.335, 0.675, 20.167], [7.481, 9.144, 19.904], [4.278, 9.31, 18.999], [6.769, 7.715, 23.858], [9.549, 5.998, 19.595], [0.664, 2.46, 19.219], [7.916, 9.469, 23.429], [4.454, 2.409, 19.673], [0.249, 0.773, 20.276], [4.245, 7.858, 17.614], [2.666, 5.968, 23.429], [6.443, 9.467, 22.043], [2.664, 2.469, 23.437], [9.203, 4.219, 23.806], [0.004, 4.2, 20.17], [1.512, 0.718, 23.861], [3.904, 10.497, 17.372], [1.293, 4.855, 14.725], [10.484, 7.723, 20.186], [5.78, 5.567, 17.585], [9.203, 0.717, 23.807], [7.951, 7.324, 19.455], [1.211, 3.482, 17.492], [9.387, 7.612, 16.225], [6.76, 0.718, 23.858], [6.336, 9.486, 18.319], [3.954, 0.72, 23.806], [1.515, 4.222, 23.864], [0.081, 7.72, 22.33], [9.23, 1.039, 17.018], [0.164, 6.259, 13.528], [0.08, 4.217, 22.338], [5.489, 7.915, 20.212], [9.17, 5.97, 21.846], [9.208, 7.722, 23.799], [3.923, 5.965, 21.846], [2.664, 9.472, 23.427], [3.92, 2.472, 21.851], [5.328, 4.214, 22.337], [9.889, 5.893, 17.587], [6.444, 5.963, 22.047], [5.405, 6.898, 16.162], [5.719, 5.354, 14.942], [3.583, 6.941, 15.181], [9.294, 5.685, 15.103], [2.608, 2.102, 19.26], [2.954, 1.861, 16.651], [7.131, 2.358, 11.597], [0.988, 0.124, 11.776], [8.946, 3.022, 13.195], [7.968, 2.936, 20.172], [4.321, 2.963, 14.895], [5.393, 4.099, 20.236], [4.812, 2.734, 17.768], [10.49, 4.645, 12.073], [2.38, 8.61, 16.234], [9.078, 0.929, 12.285], [1.716, 6.941, 12.361], [3.738, 5.202, 13.733], [2.602, 8.756, 10.709], [8.843, 10.08, 18.849], [6.098, 6.012, 19.545], [9.089, 2.386, 18.565], [6.472, 3.62, 16.431]]}, "structure_after_r2SCAN": {"cell_angstrom": [10.5, 10.5, 29.0], "elements": "O O O O Si O Si O O O O O Si O O Si Si Si O Si Si O O O Si O Si O O Si O O O Si O O O O O Si Si O O Si O O O O O Si Si O O O O O O Si Si O Si O O O Si Si O O Si O O Si O Hf Hf O O O O O O O O O O O O Hf O O Hf Hf O O O Hf Hf O O Hf O Hf Hf O Hf Hf Hf Hf O O Hf O Hf O O O O O O O O O O Hf O O O O Hf Hf Hf Hf O O O O Hf O Hf O O Hf O O O O Nd O Nd Nd In O O O O Nd O O Nd O O In O Nd", "tags": "01001111001000010100011011110001001000001110110010001011111100011010110121211222221112211222122211121112112111222212111121112122211212222221211111111111111111111111", "positions_angstrom": [[7.958, 3.794, 7.497], [6.096, 8.668, 9.948], [5.118, 6.359, 5.197], [9.864, 5.05, 5.946], [2.86, 9.844, 9.37], [0.895, 3.311, 9.825], [3.513, 4.946, 10.204], [5.318, 0.927, 13.646], [9.252, 0.925, 7.648], [0.346, 1.408, 5.515], [4.99, 5.138, 10.812], [6.62, 9.999, 7.51], [1.799, 3.466, 8.459], [5.679, 4.941, 7.285], [5.818, 0.955, 5.338], [1.856, 7.393, 10.688], [1.825, 1.175, 6.192], [4.593, 9.981, 13.769], [1.164, 7.209, 6.403], [4.845, 2.131, 5.888], [5.746, 4.946, 5.653], [6.386, 3.539, 9.559], [9.77, 2.922, 15.463], [1.703, 10.051, 6.198], [1.134, 3.679, 11.398], [4.694, 9.22, 12.337], [7.82, 6.495, 11.635], [7.41, 4.896, 11.784], [5.318, 7.782, 7.526], [0.31, 5.913, 6.977], [3.46, 8.271, 5.852], [2.631, 4.351, 11.497], [8.858, 8.914, 8.677], [5.643, 9.071, 8.46], [6.972, 2.836, 14.2], [2.117, 8.838, 8.277], [7.311, 4.863, 5.188], [4.976, 3.59, 5.136], [1.847, 2.175, 7.48], [2.095, 8.552, 6.678], [9.45, 7.506, 9.254], [10.44, -0.0, 9.861], [5.162, 3.322, 12.312], [9.296, 1.217, 6.018], [9.028, 6.934, 12.584], [3.296, 3.895, 8.995], [4.357, 10.012, 8.777], [9.771, 6.56, 8.003], [6.549, 7.413, 12.097], [6.4, 3.652, 7.969], [5.002, 7.804, 5.926], [8.697, 2.614, 5.442], [0.313, 7.544, 10.184], [8.28, 0.032, 5.469], [7.919, 0.648, 9.791], [7.052, 10.093, 11.962], [2.785, 6.359, 9.845], [9.149, -0.002, 8.954], [5.474, 2.52, 13.693], [8.27, 6.791, 10.11], [6.719, 10.214, 5.873], [3.318, 1.574, 5.615], [5.481, 2.404, 7.398], [0.992, 2.424, 12.383], [7.85, 0.884, 11.37], [8.514, 4.124, 6.0], [2.464, 0.742, 10.008], [6.064, 8.851, 5.249], [6.237, 3.873, 11.135], [5.584, 9.207, 14.811], [1.253, 4.799, 7.71], [6.084, 8.865, 11.547], [7.134, 2.778, 21.709], [0.926, 9.821, 18.865], [8.599, 2.775, 23.101], [9.083, 10.026, 15.782], [7.569, 1.484, 16.603], [1.881, 6.278, 21.712], [1.881, 9.782, 21.708], [1.884, 2.781, 21.718], [9.857, 9.791, 21.511], [4.645, 8.032, 23.468], [8.561, 5.141, 19.3], [7.584, 8.022, 15.873], [3.108, 10.181, 14.377], [7.451, 4.523, 23.531], [4.608, 9.792, 21.512], [0.365, 4.584, 15.974], [0.53, 7.983, 14.609], [4.643, 4.53, 23.478], [6.021, 8.026, 22.002], [8.604, 6.275, 23.1], [2.844, 9.627, 18.475], [2.206, 8.031, 23.521], [9.859, 2.779, 21.519], [6.015, 1.028, 22.001], [6.987, 10.111, 16.08], [1.087, 1.053, 17.328], [0.515, 8.746, 17.194], [0.765, 1.031, 22.003], [6.156, 1.062, 19.844], [7.988, 9.49, 19.6], [4.816, 9.421, 18.547], [7.456, 8.026, 23.527], [10.237, 6.309, 19.298], [1.216, 2.76, 18.872], [8.604, 9.78, 23.098], [5.045, 2.667, 19.317], [0.87, 1.071, 19.955], [4.595, 7.934, 17.33], [3.353, 6.278, 23.098], [7.131, 9.777, 21.712], [3.352, 2.779, 23.106], [9.891, 4.53, 23.475], [0.741, 4.54, 19.837], [2.199, 1.028, 23.53], [4.85, 10.688, 16.986], [1.522, 5.044, 14.458], [11.228, 8.018, 19.874], [6.424, 5.882, 17.275], [9.89, 1.027, 23.476], [8.635, 7.698, 19.208], [1.728, 3.642, 17.101], [9.637, 7.851, 16.009], [7.448, 1.028, 23.527], [6.896, 9.574, 17.974], [4.641, 1.031, 23.474], [2.203, 4.532, 23.532], [0.768, 8.031, 21.999], [9.577, 1.242, 16.776], [0.245, 6.37, 13.348], [0.767, 4.528, 22.007], [6.072, 8.179, 19.886], [9.858, 6.281, 21.515], [9.895, 8.032, 23.468], [4.611, 6.276, 21.515], [3.352, 9.783, 23.096], [4.608, 2.783, 21.52], [6.016, 4.524, 22.006], [10.481, 6.162, 17.307], [7.132, 6.274, 21.716], [5.728, 7.057, 15.764], [5.906, 5.416, 14.705], [3.791, 7.022, 14.958], [9.494, 5.798, 14.988], [3.176, 2.282, 18.943], [3.398, 1.891, 16.472], [7.275, 2.41, 11.575], [1.022, 0.255, 11.681], [9.05, 3.101, 13.071], [8.438, 3.214, 19.866], [4.306, 3.095, 14.676], [6.131, 4.309, 19.877], [5.261, 3.029, 17.423], [10.509, 4.706, 11.994], [2.6, 8.602, 16.018], [9.208, 0.967, 12.262], [1.859, 6.942, 12.247], [3.819, 5.256, 13.569], [2.551, 8.864, 10.696], [9.338, 10.495, 18.616], [6.819, 6.314, 19.198], [9.619, 2.732, 18.288], [6.957, 3.902, 16.213]]}, "notes_on_the_results": {"known_limit": "Where our DFT code holds a lanthanide's 4f shell in the core, it uses pslibrary's PAW files with an added f projector. That projector was set by agreement with VASP, so a repeat in VASP isn't wholly independent. "}, "run_times": ["melt and quench of 2 cells with the learned potential PET-MAD, 64 runs (164 atoms): 2,383 to 6,488 s each on 4 vCPUs (AMD EPYC, Intel Xeon).", "r²SCAN relaxation in our DFT code, 128 runs (164 atoms): 178 to 1,226 s each on 16 vCPUs (AMD EPYC, Intel Xeon).", "HSE06 single point in our DFT code, 4 runs (164 atoms): 500 to 1,017 s each on 16 vCPUs (AMD EPYC, Intel Xeon)."]}